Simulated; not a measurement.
{"formula": "Na3CuBr4", "space_group": "I-42m", "property": "refractive index and optical absorption", "method": {"name": "r²SCAN+rVV10 by independent particles, moved to HSE06's gap, without excitons, local fields, phonons or spin–orbit coupling", "program": "dft", "known_error": "In our tests on 54 crystals with direct gaps over 1.2 eV, it missed the refractive index measured below the gap by 3% on average, while Abbe numbers were about a quarter too high, and absorption near the edge was often only half the measured."}, "notes": ["The onsets share the error of HSE06's gap. In our tests on 80 compounds of Cu or Ag, HSE06 missed the measured gap by 0.35 eV on average, and was usually too narrow.", "The remaining notes are on the crystal's structure and ground state.", "r²SCAN binds monovalent Cu in halides too weakly against divalent Cu and the metal, by 0.3 to 0.5 eV for each Cu atom in our tests against measurement. So it makes the real CuCl, CuBr and CuI unstable, and halides with less Cu too stable.", "r²SCAN+rVV10 puts Cu's and Ag's filled d levels too high, so such a compound's gap is typically 1 to 2 eV too narrow, and can close."], "caution": "The crystal's structure or ground state is in some doubt; see the notes after the results.", "structure": {"cell": {"a": 6.34, "c": 12.172}, "sites": [["Na", "2a", 0, 0, 0], ["Na", "4d", 0, 0.5, 0.25], ["Cu", "2b", 0, 0, 0.5], ["Br", "8i", 0.2261, 0.2261, 0.3857]], "relaxed_in": "r²SCAN+rVV10", "starting_structure": "a calculated one from the Alexandria database"}, "values": {"refractive_index_at_long_wavelengths": 1.63, "electronic_permittivity": 2.67, "refractive_index_at_589_nm": 1.66, "birefringence_at_long_wavelengths": 0.004, "birefringence_at_589_nm": 0.004, "abbe_number": 29, "onset_of_direct_absorption_at_1_per_μm_eV": 3.64, "onset_above_band_gap_eV": 0.06, "onset_of_direct_absorption_at_10_per_μm_eV": 5.43, "direct_absorption_at_589_nm_per_μm": 0, "efficiency_of_an_ideal_solar_cell_0.5_μm_thick_by_direct_absorption_percent": 0.7}, "ground_state": {"method": "r²SCAN+rVV10", "program": "dft", "energy_above_hull_meV_per_atom": 127, "magnetic_order": "none"}, "notes_on_the_results": {"notes": ["Every transition is moved up by 1.41 eV, which makes the least direct gap 3.57 eV, as in HSE06. That is also its band gap.", "The transition across r²SCAN+rVV10's least direct gap, at Γ, is weak: its Kane energy 2|p|²/m is 0.30 eV, as a mean over polarisations (0.00 across c and 0.89 along c). The first transition at that point whose mean Kane energy is 1 eV or more lies 2.73 eV higher.", "The polarisations' onsets lie close together: their spread, from where one reaches 1 per μm to where all do, is 0.03 eV.", "Up to 11 eV, the mean ε₂, smoothed by 0.1 eV, has peaks of 0.95 at 5.5 eV, 1.0 at 6.0 eV and 4.3 at 9.3 eV.", "The remaining notes are on the crystal's structure and ground state.", "Started from a learned potential's guess instead, DFT relaxes the crystal into another form, with space group I-42m and 27.02 Å³ per atom, which is 8 meV per atom lower, and which the energy above the hull doesn't count."]}, "run_times": {"this_property": ["HSE06 single point with band energies (8 atoms, 75 k-points, bands at 4 k-points): 24 s on 16 vCPUs (Intel Xeon).", "r²SCAN+rVV10 single point with independent-particle optics (8 atoms, 75 k-points, 81 bands, k·p interpolation between the k-points): 36 s on 4 vCPUs (Intel Xeon).", "r²SCAN+rVV10 single point with independent-particle optics (8 atoms, 75 k-points, 1 k-point for the optics, 16 empty bands): 31 s on 4 vCPUs (Intel Xeon).", "Together these used 11 vCPU-minutes."]}}